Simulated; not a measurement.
{"formula": "Sc7Ir2Se2", "space_group": "Imm2", "property": "relaxed structure and formation energy", "method": {"name": "r²SCAN", "program": "dft", "known_error": "On alloys and other crystals with few anions or none in our tests, it missed measured formation enthalpies by 0.05 eV per atom and volumes by 1.5% on average. Its competing phases and elements may have used any of our builds. Put on one zero, their energies agreed within 0.13 meV per atom in nine of ten, but about one magnetic run in fifty ended in another state."}, "notes": ["A learned potential took the relaxation's first steps, and DFT finished it. No distortion of lower symmetry was looked for, except any that an order of spins or orbitals brings, so the crystal may be unstable against one.", "The values with spin–orbit coupling rest on a further run, with no atom moved. All the others leave it out.", "The hull is built from a list of measured and predicted phases of these elements, in the same method. Most of those were relaxed by a learned potential and then loosely by DFT, which in a few left the potential's cell as it was.", "In our tests the cohesive energies of 22 transition metals missed by 0.4 eV per atom on average, and a compound carries its elements' errors in proportion.", "The states at the Fermi level are averaged over about 0.1 eV.", "A label such as Sc1 counts that element's sites, in the structure's order.", "The formation energy is relative to hcp Sc (ferromagnetic in r²SCAN, unlike the real metal; the moments lower that metal by about 40 meV per Sc atom), fcc Ir and trigonal Se.", "Our list of phases has no other structure of this formula, so none was compared."], "values": {"formation_energy_eV_per_atom": -1.163, "energy_above_hull_meV_per_atom": 0, "cohesive_energy_eV_per_atom": 5.48, "band_gap_eV": 0.0, "states_at_fermi_level_per_eV_per_atom": 0.51, "unenhanced_sommerfeld_coefficient_mJ_per_K2_per_mol_of_atoms": 1.21, "density_g_per_cm3": 6.37, "volume_Å3_per_atom": 20.33, "magnetic_order": "none", "formation_energy_with_spin_orbit_eV_per_atom": -1.161, "band_gap_with_spin_orbit_eV": 0.0, "states_at_fermi_level_with_spin_orbit_per_eV_per_atom": 0.51, "dimensions_of_bonding": 3, "is_polar": true, "nearest_neighbours_Å": {"Sc–Ir": 2.62, "Sc–Se": 2.75}, "neighbours": {"Sc1": "3 Se (2 at 2.89 and 1 at 2.94 Å), 2 Ir at 3.34 Å and 10 Sc (4 at 3.37, 4 at 3.39 and 2 at 3.71 Å)", "Sc2": "2 Ir at 2.70 Å, 3 Se (1 at 2.75 and 2 at 2.88 Å) and 7 Sc at 3.15 to 3.56 Å", "Sc3": "3 Ir (2 at 2.62 and 1 at 2.84 Å), 1 Se at 2.78 Å and 8 Sc at 3.15 to 3.37 Å", "Sc4": "3 Ir (2 at 2.75 and 1 at 3.30 Å), 2 Se at 2.82 Å and 8 Sc at 3.28 to 3.56 Å", "Ir": "9 Sc (7 at 2.62 to 2.84 and 2 at 3.30 to 3.34 Å)", "Se1": "7 Sc (2 at 2.75, 4 at 2.82 and 1 at 2.94 Å)", "Se2": "8 Sc (2 at 2.78, 4 at 2.88 and 2 at 2.89 Å)"}, "shortest_distances_of_other_pairs_Å": {"Ir–Ir": 3.71}, "lowest_mixture_of_other_formulas": [{"formula": "Sc11Ir4", "space_group": "Fm-3m", "share_of_atoms": 0.584, "formation_energy_eV_per_atom": -0.746, "structure_is_from": "the Materials Project"}, {"formula": "ScSe", "space_group": "P6_3/mmc", "share_of_atoms": 0.364, "formation_energy_eV_per_atom": -1.836, "structure_is_by_analogy": true}, {"formula": "ScIr", "space_group": "Pm-3m", "share_of_atoms": 0.052, "formation_energy_eV_per_atom": -1.122, "structure_is_from": "the Materials Project"}], "energy_above_that_mixture_meV_per_atom": -2}, "structure": {"cell": {"a": 3.705, "b": 13.99, "c": 8.626}, "sites": [["Sc", "2a", 0, 0, 0], ["Sc", "4d", 0, 0.125, 0.4129], ["Sc", "4d", 0, 0.3163, 0.6334], ["Sc", "4d", 0, 0.3613, 0.2596], ["Ir", "4d", 0, 0.2357, 0.9358], ["Se", "2a", 0, 0, 0.6595], ["Se", "2b", 0, 0.5, 0.757]], "relaxed_in": "r²SCAN", "before_relaxation": {"source": "a guess, made by putting other elements into another crystal's structure, and relaxing or resizing it with learned potentials", "space_group": "Imm2", "cell": {"a": 3.659, "b": 14.118, "c": 8.673}, "sites": [["Sc", "2a", 0, 0, 0], ["Sc", "4d", 0, 0.1227, 0.4142], ["Sc", "4d", 0, 0.3163, 0.6285], ["Sc", "4d", 0, 0.3625, 0.2591], ["Ir", "4d", 0, 0.2386, 0.9278], ["Se", "2a", 0, 0, 0.6595], ["Se", "2b", 0, 0.5, 0.7484]]}}, "notes_on_the_results": {"notes": ["Through its 1 to 3 Se, each Sc shares a face with 0 to 1 Sc, edges with 0 to 2 Sc, and corners with 7 to 16 Sc (Sc–Se–Sc 68 to 144°). That count leaves out Ir.", "The ScSe in the mixture lies 33 meV per atom below a measured form, which is in space group Fm-3m (COD 1537916).", "The relaxed crystal is itself among the listed phases, one built by analogy with a form of Lu₇Ir₂Se₂.", "No lower state came from starting with parallel or opposed spins. The first, coarse run had moments, which died in the relaxation."]}, "run_times": {"relaxation_and_ground_state": ["The learned potential PET-MAD, first guess at the structure, which DFT may not use (11 atoms): 18 s on 4 vCPUs (AMD EPYC).", "r²SCAN single point, 7 runs (11 atoms): from 14 s (144 k-points, light settings) to 43 s (432 k-points) on 4 vCPUs (AMD EPYC), summing to 3.6 min.", "r²SCAN single point, 4 runs (spin-polarised, light settings): from 19 s (11 atoms, 144 k-points) to 39 s (22 atoms, 72 k-points) on 16 vCPUs (AMD EPYC), summing to 2.1 min.", "r²SCAN relaxation, 2 runs (11 atoms, 216 k-points, spin-polarised): 47 s (5 steps) and 56 s (6 steps) on 16 vCPUs (AMD EPYC).", "r²SCAN single point with band energies (11 atoms, 216 k-points, bands at 205 k-points): 25 s on 16 vCPUs (AMD EPYC).", "r²SCAN single point with density of states (11 atoms, 128 k-points, 1,024-point k-mesh for the density of states): 14 s on 16 vCPUs (AMD EPYC).", "r²SCAN+SOC single point with density of states (11 atoms, 128 k-points, 1,024-point k-mesh for the density of states): 64 s on 16 vCPUs (AMD EPYC).", "Together these used 1.7 vCPU-hours."]}}